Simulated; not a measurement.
{"formula": "SnNb2O6", "space_group": "R3", "property": "spin–orbit splittings at the band edges", "method": {"name": "r²SCAN with spin–orbit coupling", "program": "dft", "known_error": "In our tests on 11 semiconductors with no atom heavier than tellurium, r²SCAN's split-off energies were typically 5% under the measured ones (in Carrier and Wei, arXiv:cond-mat/0403409), while its gaps are usually too narrow, and its spin splittings have had only one test against measurement (Sakano et al., arXiv:1205.3005)."}, "notes": ["The bands, and so the gap, were made self-consistent with spin–orbit coupling, with no atom moved.", "Coordinates of k are in the reciprocal axes of the conventional cell.", "The remaining notes are on the crystal's structure and ground state.", "The gap in r²SCAN is typically 20 to 30% too narrow, by our tests."], "caution": "The crystal's structure or ground state is in some doubt; see the notes after the results.", "structure": {"cell": {"a": 10.56, "c": 11.664}, "sites": [["Sn", "3a", 0, 0, 0], ["Sn", "3a", 0, 0, 0.2713], ["Sn", "3a", 0, 0, 0.6055], ["Nb", "9b", 0.0043, 0.6559, 0.8281], ["Nb", "9b", 0.0184, 0.3386, 0.1247], ["O", "9b", 0.021, 0.5101, 0.4444], ["O", "9b", 0.0517, 0.3803, 0.9737], ["O", "9b", 0.0519, 0.676, 0.9789], ["O", "9b", 0.0891, 0.1781, 0.1266], ["O", "9b", 0.1793, 0.3599, 0.5034], ["O", "9b", 0.1987, 0.0998, 0.5029]], "relaxed_in": "r²SCAN", "starting_structure": "a guess, made by putting other elements into another crystal's structure, and relaxing or resizing it with learned potentials"}, "values": {"r²SCAN_gap_without_the_coupling_eV": 2.52, "r²SCAN_gap_with_the_coupling_eV": 2.51, "valence_top_at": "near k = (0.08, 0.58, 0.5)", "conduction_bottom_at": "near k = (0.42, 0.42, 0)", "valence_spin_splitting_meV": 2, "conduction_spin_splitting_meV": 14, "conduction_spin_splitting_coefficient_α_eV_Å": 0.08}, "measured": ["Measured on Nb2SnO6 (C2/c): band gap 2.3 eV.", "Measured on Nb2SnO6 (C2/c): band gap 2.4 eV.", "Measured on SnNb2O6 (C2/c): optical gap 2.3 eV (powder, diffuse reflectance)."], "ground_state": {"method": "r²SCAN", "program": "dft", "energy_above_hull_meV_per_atom": 29, "magnetic_order": "none"}, "notes_on_the_results": {"notes": ["Without the coupling, neither edge is a threefold level that lies clear of the other bands, so no split-off energy is given.", "Spins at the valence edge: the band's two branches lie 2.3 meV apart. The edge is a valley away from the k-points at which time reversal makes them meet, so it has no linear coefficient.", "Spins at the conduction edge: the band's two branches lie 14 meV apart. The edge lies 0.099 Å⁻¹ from the zone-boundary point k = (0.5, 0.5, 0), where time reversal makes them meet, and 6.2 meV lower than the band there. Near that point they part by 2αk, with a linear coefficient α of 0.08 eV Å along [1 1 0], under 0.05 along [2 −2 −1], and next to nothing at right angles to both. The spins mix Rashba's pattern with Dresselhaus's. Their component along any one axis makes up at most 86% of their squared length, with each direction of k weighted by its splitting squared. The points that are equivalent to it, or nearly, have other axes, and over them all the share is 78%. Rashba's pattern makes up 31% of the spins' squared length, with the same weights.", "The remaining notes are on the crystal's structure and ground state.", "The crystal lies 29 meV per atom above another structure of this formula, a measured one (COD 9004194) in space group C2/c."]}, "run_times": {"this_property": ["r²SCAN+SOC single point with band energies (27 atoms, 32 k-points, with a search for the band edges over many further k-points): 55 s on 16 vCPUs (AMD EPYC)."]}}